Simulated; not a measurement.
{"series": "Core levels after adsorption of SiHx on bare C54-TiSi₂(001)", "what_changes": "the number of H", "about": "These values are gathered from the members' own records, and the series may have further members that aren't given here. A pair of members is compared in the methods that have both. The methods disagree on it if two put it in opposite orders, each by more than any stated margin, and it's otherwise too close to tell if one is within that margin. Signs are counted likewise. A percentage is null where the mean size is within the margin. Agreement between methods doesn't show that they're right.", "quantities": [{"quantity": "Si 2p3/2 binding energy from the Fermi level, in eV", "methods_and_checks": ["Plane-wave PAW DFT in VASP 6.6.1, as the difference of total energies with and without a core hole, corrected on a surface for the hole's periodic images. Each functional takes the same structure, which r²SCAN+rVV10 in our DFT code relaxed, mostly from a learned potential's proposal. Each element's binding energies are tied to one measured line, so the functionals' agreement on their size shows little, and it's their changes between members that test them. The runs have a frozen core, and on our test molecules r²SCAN's 2p shifts of Al, Si, P and S were on average 6 to 7% larger than all-electron PySCF's, by up to 0.6 eV, and some metals' were off by as large a share or more. A small shift whose initial- and final-state parts nearly cancel can be off by a larger one. A member with unlike atoms of an element gives the sort that its note names. Unless the quantity names an element, that atom can be of another element from one member to the next, as the one that binds comes first. Outside metals each face has its own zero, its vacuum level, so a change of binding energy between faces includes that of their potentials, and spectra wouldn't show it as it stands. Members can differ in their site and coverage, and their own records have the known errors."], "members": [{"member": "SiH2", "note": "2p3/2 of Si in SiH2, bonded to 2 H, and to 2 Si and Ti of the surface; its sort is unchecked against measurements", "r²SCAN": 99.71, "RPBE": 99.75, "PBEsol": 99.81}, {"member": "SiH3", "note": "2p3/2 of Si in SiH3, bonded to 3 H, and to 2 Si and 2 Ti of the surface; its sort is unchecked against measurements", "r²SCAN": 100.02, "RPBE": 100.04, "PBEsol": 100.08}, {"member": "SiH4", "note": "2p3/2 of Si in SiH4, bonded to 4 H, and to Ti of the surface; its sort is unchecked against measurements", "r²SCAN": 99.92, "RPBE": 99.94, "PBEsol": 99.96}], "agreement": {"margin": 0.1, "all methods": {"on_each_member's_sign": {"agree": 3, "disagree": 0}, "on_each_pair's_order": {"agree": 2, "disagree": 0, "too_close_to_tell": 1}}, "RPBE against r²SCAN": {"on_each_member's_sign": {"agree": 3, "disagree": 0}, "on_each_pair's_order": {"agree": 2, "disagree": 0, "too_close_to_tell": 1}, "mean_difference": 0.0267, "mean_absolute_difference_as_percent_of_the_mean_size": 0.0, "mean_absolute_difference_in_changes_between_members_as_percent_of_their_mean_size": 6.5}, "PBEsol against r²SCAN": {"on_each_member's_sign": {"agree": 3, "disagree": 0}, "on_each_pair's_order": {"agree": 2, "disagree": 0, "too_close_to_tell": 1}, "mean_difference": 0.0667, "mean_absolute_difference_as_percent_of_the_mean_size": 0.1, "mean_absolute_difference_in_changes_between_members_as_percent_of_their_mean_size": 19.4}}}, {"quantity": "shift of the named atom's line from the free molecule's, in eV", "methods_and_checks": ["Plane-wave PAW DFT in VASP 6.6.1, as the difference of total energies with and without a core hole, corrected on a surface for the hole's periodic images. Each functional takes the same structure, which r²SCAN+rVV10 in our DFT code relaxed, mostly from a learned potential's proposal. Each element's binding energies are tied to one measured line, so the functionals' agreement on their size shows little, and it's their changes between members that test them. The runs have a frozen core, and on our test molecules r²SCAN's 2p shifts of Al, Si, P and S were on average 6 to 7% larger than all-electron PySCF's, by up to 0.6 eV, and some metals' were off by as large a share or more. A small shift whose initial- and final-state parts nearly cancel can be off by a larger one. A member with unlike atoms of an element gives the sort that its note names. Unless the quantity names an element, that atom can be of another element from one member to the next, as the one that binds comes first. Outside metals each face has its own zero, its vacuum level, so a change of binding energy between faces includes that of their potentials, and spectra wouldn't show it as it stands. Members can differ in their site and coverage, and their own records have the known errors."], "members": [{"member": "SiH2", "note": "2p3/2 of Si in SiH2, bonded to 2 H, and to 2 Si and Ti of the surface; counted from free SiH2's Si bonded to 2 H; its sort is unchecked against measurements", "r²SCAN": -4.82, "RPBE": -4.88, "PBEsol": -4.76}, {"member": "SiH4", "note": "2p3/2 of Si in SiH4, bonded to 4 H, and to Ti of the surface; counted from free SiH4's Si bonded to 4 H; its sort is unchecked against measurements", "r²SCAN": -3.42, "RPBE": -3.5, "PBEsol": -3.29}], "agreement": {"margin": 0.1, "all methods": {"on_each_member's_sign": {"agree": 2, "disagree": 0}, "on_each_pair's_order": {"agree": 1, "disagree": 0}}, "RPBE against r²SCAN": {"on_each_member's_sign": {"agree": 2, "disagree": 0}, "on_each_pair's_order": {"agree": 1, "disagree": 0}, "mean_difference": -0.07, "mean_absolute_difference_as_percent_of_the_mean_size": 1.7, "mean_absolute_difference_in_changes_between_members_as_percent_of_their_mean_size": 1.4}, "PBEsol against r²SCAN": {"on_each_member's_sign": {"agree": 2, "disagree": 0}, "on_each_pair's_order": {"agree": 1, "disagree": 0}, "mean_difference": 0.095, "mean_absolute_difference_as_percent_of_the_mean_size": 2.3, "mean_absolute_difference_in_changes_between_members_as_percent_of_their_mean_size": 5.0}}}, {"quantity": "shift from the substrate's own line, of a surface atom that the species has changed, in eV", "methods_and_checks": ["Plane-wave PAW DFT in VASP 6.6.1, as the difference of total energies with and without a core hole, corrected on a surface for the hole's periodic images. Each functional takes the same structure, which r²SCAN+rVV10 in our DFT code relaxed, mostly from a learned potential's proposal. Each element's binding energies are tied to one measured line, so the functionals' agreement on their size shows little, and it's their changes between members that test them. The runs have a frozen core, and on our test molecules r²SCAN's 2p shifts of Al, Si, P and S were on average 6 to 7% larger than all-electron PySCF's, by up to 0.6 eV, and some metals' were off by as large a share or more. A small shift whose initial- and final-state parts nearly cancel can be off by a larger one. A member with unlike atoms of an element gives the sort that its note names. Unless the quantity names an element, that atom can be of another element from one member to the next, as the one that binds comes first. Outside metals each face has its own zero, its vacuum level, so a change of binding energy between faces includes that of their potentials, and spectra wouldn't show it as it stands. Members can differ in their site and coverage, and their own records have the known errors."], "members": [{"member": "SiH2", "note": "2p3/2 of surface Ti bonded to H and 8 Si, and to Si of the species; its sort is unchecked against measurements", "r²SCAN": 0.41, "RPBE": 0.38, "PBEsol": 0.38}, {"member": "SiH3", "note": "2p3/2 of surface Ti bonded to H and 8 Si, and to Si of the species; its sort is unchecked against measurements", "r²SCAN": 0.56, "RPBE": 0.51, "PBEsol": 0.5}, {"member": "SiH4", "note": "2p3/2 of surface Ti bonded to H and 7 Si, and to Si of the species; its sort is unchecked against measurements", "r²SCAN": 0.54, "RPBE": 0.49, "PBEsol": 0.47}], "agreement": {"margin": 0.1, "all methods": {"on_each_member's_sign": {"agree": 3, "disagree": 0}, "on_each_pair's_order": {"agree": 1, "disagree": 0, "too_close_to_tell": 2}}, "RPBE against r²SCAN": {"on_each_member's_sign": {"agree": 3, "disagree": 0}, "on_each_pair's_order": {"agree": 2, "disagree": 0, "too_close_to_tell": 1}, "mean_difference": -0.0433, "mean_absolute_difference_as_percent_of_the_mean_size": 8.6, "mean_absolute_difference_in_changes_between_members_as_percent_of_their_mean_size": 13.3}, "PBEsol against r²SCAN": {"on_each_member's_sign": {"agree": 3, "disagree": 0}, "on_each_pair's_order": {"agree": 1, "disagree": 0, "too_close_to_tell": 2}, "mean_difference": -0.0533, "mean_absolute_difference_as_percent_of_the_mean_size": 10.6, "mean_absolute_difference_in_changes_between_members_as_percent_of_their_mean_size": 26.7}}}]}